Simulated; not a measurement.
{"formula": "Ho", "space_group": "P6_3/mmc", "property": "a first look at the mean thermal expansion and, from orthorhombic up, each axis's", "method": {"name": "quasi-harmonic phonons in a learned potential, starting from the crystal as relaxed in r²SCAN", "program": "the learned potential PET-OMat", "settings": {"potential": "PET-OMat"}, "run_in": "PET-OMat", "by_quantity": ["bulk modulus: PET-OMat, Reuss's bound at 300 K, on a structure that the potential relaxed and DFT didn't", "Grüneisen parameter: PET-OMat, quasi-harmonic to first order, on a structure that the potential relaxed and DFT didn't, at 300 K", "heat capacity: PET-OMat, quasi-harmonic to first order, at constant pressure, on a structure that the potential relaxed and DFT didn't, at 300 K", "linear thermal expansion: PET-OMat, quasi-harmonic to first order, on a structure that the potential relaxed and DFT didn't, at 300 K; a mean over directions"], "in_general": "The potential, not DFT, relaxes the crystal, whose phonons are calculated with it pulled and pushed. Grüneisen's relation gives the expansion, at the volume of 0 K. A potential's phonons can change erratically with strain. Which axis expands most is often wrong. The potential gives the forces and stresses. Our own scripts relax the crystal and take its compliance and force constants by finite differences, phonopy interpolates those, and the scripts sum over the modes.", "caveats": ["This first-order formula was chosen here over the full quasi-harmonic one because it matched measured expansions better, and this crystal may have been among those compared.", "Our PAW files hold the 4f electrons of Ho in the core, as those of a trivalent ion, so its 4f moments and levels are left out unless a method treats that shell by name."]}, "values": {"mean_linear_thermal_expansion_at_300_K_by_a_learned_potential_in_10⁻⁶/K": 9.0, "mean_linear_thermal_expansion_from_300_to_1000_K_by_a_learned_potential_in_10⁻⁶/K": null, "mean_Grüneisen_parameter_at_300_K_by_a_learned_potential": 0.75, "thermal_pressure_coefficient_at_300_K_by_a_learned_potential_in_MPa/K": 0.98, "Reuss_bulk_modulus_at_300_K_by_a_learned_potential_in_GPa": "35.6 (and 36.5 at 0 K without vibrations)", "heat_capacity_at_constant_pressure_at_300_K_by_a_learned_potential_in_J/(K·mol_of_atoms)": 24.8, "thermal_expansion_along_a_at_300_K_by_a_learned_potential_in_10⁻⁶/K": -2.8, "thermal_expansion_along_b_at_300_K_by_a_learned_potential_in_10⁻⁶/K": -2.8, "thermal_expansion_along_c_at_300_K_by_a_learned_potential_in_10⁻⁶/K": 32.5}, "structure": {"cell": {"a": 3.575, "c": 5.717}, "sites": [["Ho", "2c", "1/3", "2/3", 0.25]], "relaxed_in": "r²SCAN", "starting_structure": "a measured one from the Crystallography Open Database"}, "notes_on_the_results": {"notes": ["Thermal expansion, quasi-harmonic to first order, in the learned potential PET-OMat, which learned PBE. The potential itself relaxed the crystal, to 31.41 Å³ per atom, and every value here is for that structure, which DFT didn't relax. The phonons are on a dense mesh, with the crystal pulled and pushed a little. The axes are those of its cell in P6_3/mmc, with a = 3.60 and c = 5.60 Å. The values along them are very unsure: the length of our pulls alone can part two equivalent directions by 10 × 10⁻⁶/K, as it did when hcp Zr was treated as orthorhombic. It leaves out electrons, spins, defects, melting and other changes of phase, and any anharmonicity beyond the modes' shift with strain. PET-OMat takes no spins as input, and learned mostly from parallel ones.", "At 300 K the mean linear coefficient is 9.0 × 10⁻⁶/K: −2.8 across c and 32.5 along c. The mean coefficient is 8.1 at 100 K, 8.8 at 200 K, 9.0 at 400 K and 9.1 at 500 K. By 700 K its length along an axis has changed by over 1.7%, beyond which this first-order theory isn't trusted. At face value, and if the crystal stays solid, it gives an average of 9.1 from 300 to 1000 K, which isn't counted as a result. The modes and the stiffness are kept as at 0 K, so a real crystal's coefficient usually rises further when hot.", "At 300 K the coefficient is the mean Grüneisen parameter, 0.75, times the heat capacity, 1.30 J/(K cm³), over three times the bulk modulus, 36.3 GPa by Reuss's bound, all at the volume that zero-point motion gives at 0 K. The first two multiply to the thermal pressure coefficient, by which the pressure rises at fixed volume: 0.98 MPa/K.", "The lowest third of the modes, at 50 cm⁻¹ on average, have a Grüneisen parameter of 0.43, and add 1.7 × 10⁻⁶/K to the mean coefficient. For the middle third (76 cm⁻¹) those are 0.72 and 2.9, and for the highest (96 cm⁻¹) 1.11 and 4.4.", "If the cell were held, the thermal pressure would grow by 0.63 across c and 2.02 along c, in MPa/K. The compliances that turn that into strain, at the volume of 0 K, are S₁₁ + S₁₂ = 17.0, S₁₃ = −6.68 and S₃₃ = 20.3 per TPa.", "Zero-point motion changes the static crystal's volume by +0.16%, and warming to 300 K by a further +0.67%. That takes the bulk modulus from the static crystal's 36.5 GPa to 35.6. The heat capacity at 300 K is 24.7 J/(K·mol of atoms) at constant volume, and 24.8 at constant pressure."], "on_the_method": {"caveats": ["The phonons are on a dense mesh, with the crystal pulled and pushed a little. The axes are those of its cell in P6_3/mmc, with a = 3.60 and c = 5.60 Å. The values along them are very unsure: the length of our pulls alone can part two equivalent directions by 10 × 10⁻⁶/K, as it did when hcp Zr was treated as orthorhombic. It leaves out electrons, spins, defects, melting and other changes of phase, and any anharmonicity beyond the modes' shift with strain."]}}, "run_times": {"this_calculation": ["The learned potential PET-OMat, relaxation (2 atoms): 7 s on 4 vCPUs (AMD EPYC).", "The learned potential PET-OMat, relaxation, and quasi-harmonic phonons in supercells (2-atom unit cell): 17 s on 4 vCPUs (AMD EPYC).", "Together these used 96 vCPU-seconds."]}}